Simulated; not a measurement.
{"material": "amorphous Sb₄₀Se₃₆S₂₄", "family": "infrared chalcogenide glasses", "design": {"base": "Se", "second": "S", "second_percent": 24, "third": "Sb", "third_percent": 40, "fourth": null, "fourth_percent": 0}, "nominal_atomic_percent": {"S": 24.0, "Sb": 40.0, "Se": 36.0}, "method": "A learned potential (a NEP) cooled 6 melts of about 100 atoms (starting temperature 1200 K) at 0.7 to 2.1 K/ps, under 0.3 GPa, and another, PET-MAD, annealed them. r²SCAN+rVV10 then relaxed each glass's atoms and volume at 0 K. The melts were cooled under a load, which was chosen to bring six trial glasses near their measured densities. So fast a quench leaves more disorder than a real glass has, and the composition may really crystallise or unmix. VASP then calculated the cells in r²SCAN+rVV10 at one k-point, without spin. A cell counts as relaxed if no force is over 0.15 eV/Å. A learned potential proposes how the ions follow a strain or a field, and directions in which it slides are pinned. That can leave one cell's modulus a fifth too high. The moduli are Voigt's averages, an upper bound. Neighbours are counted within 0.4 Å of the sum of their covalent radii but not across four-membered rings, and their means are over the atoms. The mean bond length averages each kind of bond's median. The formation energy is from the elements' crystals and molecules, whose runs had their own cutoff and k-meshes, with no correction. The electrons' responses are plain r²SCAN's. The spectrum is of independent electrons on a finer mesh, with the empty bands raised by HSE06's shift. Tauc's line is fitted where α is 100,000 to 400,000 per cm. The index is at 1550 nm, from that spectrum alone. The index leaves out the defects' absorption, below the Tauc gap or under 0.25 eV in r²SCAN. A nearly gapless cell's index can be a fifth from the others'.", "check_against_measurements": {"summary": "Against measurements on chalcogenide films and glasses, this method's mean error, and its root-mean-square error in a change, were: density 3% low and 4% (32 cases, and 1 with no value); Young's modulus 14% low and 20% (32 cases); index 7% high and 11% (18 cases); dielectric constant κ 4% high and 24% (8 cases, and 2 with no value); Tauc gap 22% low and 29% (27 cases). Over amorphous materials of all sorts, they were 1% high and 2% for 50 bond lengths, and 1% high and 13% for 53 coordination numbers. Between like materials the Tauc gap did no better than predicting no change. There were too few cases to judge dielectric constant κ. No formation energy or thermal conductivity was compared.", "properties": {"density": {"bar": "met", "least_change_taken_as_resolved": "10%"}, "Young's modulus": {"bar": "missed, with an error in a change of 20%, against a bar of 13% and 44% for predicting no change", "least_change_taken_as_resolved": "22%"}, "refractive index": {"bar": "missed, with an error in a change of 11%, against a bar of 3.5% and 22% for predicting no change", "least_change_taken_as_resolved": "13%"}, "mean bond length": {"bar": "missed, with an error in a change of 2.7% among films, against a bar of 2% and 22% for predicting no change", "least_change_taken_as_resolved": "4%"}, "mean coordination number": {"bar": "missed, with an error in a change of 13% (15% among films), against a bar of 10% and 69% for predicting no change", "least_change_taken_as_resolved": "17%"}}, "failed": {"Tauc gap, between like materials": "an error in a change of 29%, against a bar of 9% and 24% for predicting no change"}}, "remarks": ["Tauc's line is fitted to the cells' mean r²SCAN spectrum of independent electrons, raised by that much, where α is 100,000 to 400,000 cm⁻¹."], "density_g_per_cm3": {"mean": 4.755, "standard_error": 0.018, "cells": 6}, "youngs_modulus_gpa": {"mean": 19.11, "standard_error": 0.465, "cells": 6}, "refractive_index": {"mean": 3.068, "standard_error": 0.026, "cells": 4}, "static_dielectric_constant": {"mean": 28.528, "standard_error": 2.114, "cells": 4}, "tauc_gap_ev": {"mean": 1.64, "standard_error": 0.058, "cells": 4}, "mean_coordination": {"mean": 2.503, "standard_error": 0.02, "cells": 6}, "mean_bond_length_angstrom": {"mean": 2.582, "standard_error": 0.002, "cells": 6}, "formation_energy_ev_per_atom": {"mean": -0.206, "standard_error": 0.003, "cells": 6}, "reuss_lower_bound_on_youngs_modulus_gpa": 17.143, "neighbours": {"S": {"Sb": {"number": 2.111, "median_distance_angstrom": 2.495}}, "Sb": {"S": {"number": 1.267, "median_distance_angstrom": 2.495}, "Se": {"number": 1.858, "median_distance_angstrom": 2.641}}, "Se": {"Sb": {"number": 2.065, "median_distance_angstrom": 2.641}}}, "spectrum": {"note": "Near and below the gap it includes the defect states that so fast a quench leaves.", "photon_energy_ev": [0.6, 1.1, 1.6, 2.1, 2.6, 3.1, 3.6, 4.1, 4.6], "epsilon_2": [0.0, 0.336, 0.256, 2.631, 7.745, 11.53, 13.362, 13.282, 12.029]}, "notes_on_the_results": {"remarks": ["1 of the 6 melts showed Bragg peaks at first, and ended amorphous only when cooled again, faster.", "HSE06's highest filled and lowest empty levels at Γ, which may be a defect's, lie 1.88, 1.83, 1.67, 0.99 eV apart in the cells. It puts the six levels on each side of the gap 0.41 eV further apart, on average, than r²SCAN does.", "The cells' own indices are 3.001, 3.079, 3.125, 3.066, and those cells' mean density is 4.764 g/cm³."]}, "run_times": ["melt and quench on a learned NEP in LAMMPS, and an anneal on PET-MAD-S 1.6, 6 runs (100 atoms): 1,071 to 1,383 s each on 4 vCPUs (AMD EPYC).", "r²SCAN+rVV10 relaxation in VASP, 6 runs (100 atoms): 610 to 1,688 s each on 16 vCPUs (AMD EPYC, Intel Xeon).", "r²SCAN response to a field in VASP, 4 runs (100 atoms): 2,133 to 2,936 s each on 16 vCPUs (AMD EPYC).", "r²SCAN+rVV10 force constants in VASP, 4 runs (100 atoms): 634 to 862 s each on 16 vCPUs (AMD EPYC).", "r²SCAN+rVV10 elastic constants in VASP, 6 runs (100 atoms): 749 to 1,389 s each on 16 vCPUs (AMD EPYC, Intel Xeon).", "HSE06 levels in VASP, 4 runs (100 atoms): 150 to 272 s each on 16 vCPUs (AMD EPYC, Intel Xeon).", "r²SCAN optical spectrum in VASP, 4 runs (100 atoms): 561 to 920 s each on 16 vCPUs (AMD EPYC)."]}